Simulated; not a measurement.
{"formula": "AgCuHgSiS4", "space_group": "I-4", "property": "point defect", "of": {"defect": "S vacancy"}, "method": {"name": "r²SCAN supercell at one k-point, searched from several starting structures in PBEsol, corrected for its size, and set against HSE06's band edges", "program": "VASP 6.6.1, with our DFT code for the band edges and the permittivity, and pydefect 0.10.1 for the correction", "known_error": "Seven anion vacancies' levels were 0.6 eV from measured ones on average; formation energies were 0.5 eV off for Schottky and Frenkel pairs, nearly all in halides, and a like calculation of neutral oxygen vacancies was 0.8 eV off."}, "notes": ["Charges from +2 to −2 were calculated, in a supercell of 48 atoms whose images lie 10.3 Å apart. There, at one mean-value k-point, away from Γ, VASP relaxed 16 defect structures with PBEsol, and then, with r²SCAN, the best at each charge that the defect held. A relaxation stops, often at its first step in the second functional, once it is predicted to gain under 4 meV more in the first or 8 meV in the second, and that gain is counted. One that runs out of steps may have up to 50 meV left. The size correction (after Kumagai and Oba) uses a static permittivity of 10.4 to 15.5 by axis.", "The remaining notes are on the crystal's structure and ground state.", "r²SCAN puts Cu's and Ag's filled d levels too high, so such a compound's gap is typically 0.6 to 1.1 eV too narrow, and can close."], "caution": "Some of these results are doubtful; see the notes after them.", "values": {"host_band_gap_eV": 1.46, "stable_charges": [2, 0], "further_charges_may_be_stable": true, "transition_levels": [{"charges": "+2/0", "above_valence_band_eV": 0.31, "below_conduction_band_eV": 1.15}], "formation_energy_with_fermi_level_at_valence_band_top_eV": {"+2": 0.65, "0": 1.27, "-1": 2.84, "-2": 4.56}, "formation_energy_with_fermi_level_in_mid_gap_eV": 1.27, "growth_for_these_energies": {"favours_the_defect": "most", "chemical_potentials_from_elements_at_0_K_eV": {"S": -0.5}, "in_equilibrium_with": ["the phases into which the crystal would decompose, in its place", "elemental Hg", "solid Cu₂HgSiS₄ from the Materials Project", "solid SiS₂ from the Materials Project", "solid Cu₃SiS₄ from Alexandria"]}, "opposite_growth": {"chemical_potentials_from_elements_at_0_K_eV": {"S": -0.44}, "in_equilibrium_with": ["the phases into which the crystal would decompose, in its place", "solid Cu₂HgSiS₄ from the Materials Project", "solid SiS₂ from the Materials Project", "solid Cu₃SiS₄ from Alexandria", "solid HgS from the Materials Project"], "adds_to_formation_energy_eV": 0.07}}, "structure": {"cell": {"a": 5.574, "c": 10.657}, "sites": [["Ag", "2a", 0, 0, 0], ["Cu", "2b", 0, 0, 0.5], ["Hg", "2c", 0, 0.5, 0.25], ["Si", "2d", 0, 0.5, 0.75], ["S", "8g", 0.197, 0.2662, 0.6277]], "relaxed_in": "r²SCAN", "starting_structure": "a calculated one from the Open Quantum Materials Database"}, "ground_state": {"method": "r²SCAN", "program": "our DFT code", "energy_above_hull_meV_per_atom": 7, "magnetic_order": "none"}, "notes_on_the_results": {"notes": ["Aligned by the mean electrostatic potential, HSE06's valence-band top lies 0.65 eV below r²SCAN's, and its conduction-band bottom 0.20 eV above r²SCAN's, whose gap is 0.62 eV with the supercell's settings. These values leave out spin–orbit coupling, which narrows the ground state's gap by 0.03 eV. Unless it is said below, a deep level stays put while those edges move, so its depth changes by that edge's shift.", "The level (+2/0) is where those two charges cross, but the charge +1 may be stable between them, since not every starting structure settled in the search for a distortion that traps its electron. The charge of 0 may not be stable at all, since the state at a charge of +1 may lie lower. No negative state was found to be stable in the gap (though the crossing (0/−1) lies only 0.10 eV inside the conduction band).", "At a charge of +2, its nearest Si (at first 2.15 Å away) moves about 0.65 Å outwards, its nearest Cu (at first 2.29 Å away) moves about 0.65 Å outwards, its nearest Ag (at first 2.53 Å away) moves about 0.6 Å outwards, and its nearest Hg (at first 2.60 Å away) moves about 0.55 Å outwards. At a charge of 0, one Hg atom nearby moves 2.1 Å, into the empty site, and then has 1 Si at 2.64 Å, 1 Cu at 2.79 Å and 1 Ag at 2.96 Å.", "At a charge of −2 it or the atoms near it can rearrange, but the best such structure that was found misses being stable by 0.37 eV where it comes nearest: one Hg atom nearby moves 1.4 Å towards the site, and then has 1 Cu at 2.68 Å, 2 Ag at 2.77 to 3.08 Å and 2 S at 3.02 to 3.12 Å.", "These energies put the crystal 7 meV per atom above its competing phases of other formulas, which is within the functional's error, so it is taken as level with them, which narrows the chemical potentials' range or fixes them.", "Not every starting structure settled in the search for a distortion that traps an electron at a charge of +2, so a lower state at a charge of +1 may have been missed.", "These further numbers aren't settled. With a calculated band mass of 0.19 free-electron masses, a hydrogen-like model would bind the electron at a charge of +1 by roughly 0.057 eV.", "The level (+2/0) lies inside r²SCAN's own valence band, and would leave the gap if it moved with that edge to HSE06's. At a charge of 0 it has in effect become Hg on S's site beside a vacancy of Hg. No barrier to that change was calculated, so a plain vacancy may persist, with other levels. Only the nearest neighbours are listed, so longer bonds may be left out."]}, "run_times": {"this_property": ["Our DFT code, r²SCAN single point (8 atoms, 4×4×4 k-mesh): 6 s on 4 vCPUs (AMD EPYC).", "Our DFT code, HSE06 single point with band energies (8 atoms, 5×5×5 k-mesh, bands at 2 k-points): 60 s on 16 vCPUs (AMD EPYC).", "Our DFT code, r²SCAN single point with band energies (8 atoms, 128 k-points, bands at 4 k-points): 11 s on 4 vCPUs (AMD EPYC).", "Our DFT code, r²SCAN DFPT Γ-point phonons, permittivity and Born charges with their ground state (8 atoms, 245 k-points, 980-point k-mesh for the density and further k-points of its own for the field's response): 62 s on 16 vCPUs (AMD EPYC).", "pydefect, finite-size charge corrections, 15 runs: 2 s each on 4 vCPUs (Intel Xeon), summing to 30 s.", "Its runs, timed or not, include those on the perfect crystal, and any on an element, but not those behind its hull of competing phases."]}}